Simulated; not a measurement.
{"subject": "A step of wet etching: the Ta–O bond of TaO(OH)₂–OTaO(OH)₂, attacked in water by H₃O⁺ (hydrolysis), with no further water molecules", "context": "The cluster is a free molecule that stands for one site of Ta₂O₅, with no lattice to hold it. A metal starts with at most four neighbours here, fewer than it has in many solids, and so may react far more easily than its film. Its levels include its uptake of water, which is taken to be fast, so they aren't like for like with a nonmetal's. It can take up only the case's own few waters, which it shares with any second metal, so it may still have too few. The etchant is met in acid baths. Clusters and etchants are crossed systematically, so this needn't be a workable etch, and one step's rate isn't a film's etch rate.", "cluster_smiles": "[O]=[Ta]([OH])([OH])[O:2][Ta:1](=[O])([OH])[OH]", "etchant_smiles": "[OH3+:3]", "numbered_atoms": "1 is the centre, 2 leaves it, and 3 or an atom like it attacks. Protons on N, O, S and halogens are free to move, so the names are of the starting forms.", "total_charge": 1, "method": {"search": "A learned potential (OrbMol-v2), with a correction for the solvent that we fitted to DFT, searched at random for the complexes, intermediates and saddles, with protons passing directly or by way of the other molecules. It kept only paths on which the named etchant breaks the named bond, though a water may bind the centre too, and which leave the cluster's other bonds whole. So an attack by another of the molecules, on another bond or on a capping group may be faster. It also left out structures with a further bridge to a metal, which can be much lower. Most of that search ran on a quicker network that we taught to copy the potential, which then refined the lowest. A second search tried more of the waters on each metal, and other ways of sharing them and their protons, at the minima and saddles of the likelier paths, and a third did so again at those that then seemed to decide the barrier. DFT converged those that seemed clearly lower, and ωB97M-V chose among them. B3LYP-D4 binds each of a metal's ligands about 10 kJ/mol more weakly than ωB97M-V. That, and its liking for H₃O⁺, were then allowed for in choosing those forms, the paths and the side wells. All structures are closed shells, so no path by way of radicals, or of the solid's own electrons and holes, was searched.", "structures_and_vibrations": "B3LYP-D4 in PySCF, in a C-PCM continuum of water with SMD's radii (but at least 2 Å for metals), then converged the lowest candidates, followed each saddle downhill to both its ends by relaxations in short steps, and gave the vibrations, by differences of its forces. Its basis is def2-SVP on H to F, and def2-TZVP on heavier atoms without the main groups' f functions, with diffuse functions on N, chalcogens and halogens. Every structure, vibration and energy here is from DFT or beyond. ", "energies": "Final energies are single points by PySCF, in the def2-TZVPD basis with density fitting, in SMD's continuum of water at 25 °C, with SMD18's radii for Br and I and at least 2 Å for each metal. Elements past Kr have def2's scalar-relativistic core potentials, and there is no other relativity, no spin–orbit coupling and no counterpoise correction. The second continuum is C-PCM, with 1.2 times the van der Waals radii (1.32 Å for H, and at least 2.4 Å for metals) and no surface tensions. The values in a vacuum are on the same structures. There most ions with two or more negative charges don't bind their last electrons, which only the basis holds in. CCSD(T) is a composite estimate of its basis limit in a vacuum, with ωB97M-V's solvation energy added: Hartree–Fock in quadruple zeta, MP2's correlation extrapolated from triple and quadruple zeta (both by PySCF), and Psi4's DLPNO-CCSD(T) less its local MP2 in triple zeta, with its normal cut-offs, but for a tight one on pairs and looser ones on triples. The bases are jun-cc-pV(n+d)Z for H, B to F and Al to Cl, cc-pwCVnZ for the d block, and aug-cc-pwCVnZ less its highest diffuse shell for the heavier p block, with core potentials from Cu on. The d block's outer cores and the heavier p block's d shells are correlated, and other cores are frozen. On 14 small reactions of ours, the local approximation was 0.014 eV (0.6% of their mean size) from canonical CCSD(T) on average, and at most 0.04 eV (3%), and bound every complex a little too weakly.", "charges_and_bond_orders": "Charges, Wiberg's bond orders (both in intrinsic atomic orbitals) and frontier levels are ωB97M-V's in SMD. Atoms are numbered by their lines in that point's own structure, and angles are in degrees.", "free_energies": "A free energy adds to each method's energy the zero-point and thermal terms of a rigid rotor and harmonic oscillator, with Grimme's free-rotor entropy for soft modes, at 1 mol/L. Each state is the lowest arrangement that was found for it, with no symmetry number or entropy of conformers, so values are for one bond. Changes of conformer and of hydrogen bonds, the moves of protons away from an intermediate's centre or within the reactants' and products' complexes, and a metal's uptake of water are all taken to be fast.", "barriers_and_rates": "The barrier is the largest rise in free energy along the path, from the separate reactants, their complex, or any intermediate that is reached before that rise's top. B3LYP-D4, with estimated thermal terms, judges which minima off the path are so reached. But where such a minimum seemed deep enough to raise the barrier, and its way in lay within about 30 kJ/mol of that top, ωB97M-V at 25 °C settles it for all methods. Every method's barrier is along the path that is lowest by ωB97M-V, which needn't be its own lowest. Rates are Eyring's, with no tunnelling or recrossing. The continuum is that of pure water at 25 °C at every temperature, which is a rough stand-in for a hot or concentrated bath, and its own entropy is counted in the energy. Bringing molecules together costs a gas's entropy here, so a barrier from the separate reactants probably grows too fast with temperature, by roughly 15 kJ/mol in 100 K, and these rates give no reliable activation energy."}, "known_errors": "These calculations missed their check against measurements, in every method. On 31 measured rates of molecules in water, ωB97M-V's barriers are 13 kJ/mol (17%) off on average, which is over a hundredfold in rate. It orders 49 of 53 clearly different pairs of molecules' rates rightly, but its differences are about as far off as the measured ones are large. Against 19 etch rates of Si, Ge and their compounds, each taken as one site's barrier, it's 27 kJ/mol (30%) off, and orders only 16 of 21 clear pairs rightly, so it doesn't predict selectivities. Its 22 activation energies are 30 kJ/mol (51%) too low on average. No molecule tested an oxidation, fluoride's attack on Si, or any bond of Si or Ge but Si–O, and nothing tested HfO₂, ZrO₂, a low-k film or any III–V compound but AlN. For metals, ωB97M-V's barriers are 15 kJ/mol (29%) too low on average for eight exchanges on dissolved Al and Ga. Against nine etch rates of metals' oxides they are 44 (54%) too low, and order only 8 of 14 clear pairs rightly. The continuum alone hydrates a small ion too weakly, so with few waters the separate reactants lie too high, by tens of kJ/mol where there are none, and the levels above them are too low. The barrier can still be much higher, with so little water to carry a proton or hydrate the group that leaves. Water's own path also runs in such a bath, so a barrier above water's doesn't mean that this etchant slows the step. In our own tests, three new searches in place of the one, with an earlier and less thorough way of following them up, moved 102 barriers by 4 kJ/mol (6%) on average, 13 of them by over 10, and by at most 26. Converging and vibrating the structures again in a triple-zeta basis on every atom moved 21 smaller cases' barriers by 1.2 kJ/mol (1.4%) on average, and by at most 4. The forces leave out the grid's response. Adding it, on a finer grid, moved 34 structures' free energies by 0.3 kJ/mol on average (0.4% of a typical barrier), and by at most 3.", "separate_reactants": {"about": "The zero of every level is the cluster alone at 1 mol/L, and the etchant together with its waters at 1 mol/L, each in the continuum. Its metal has taken up no more water there, so the other levels include any that it then binds.", "cluster": {"centre": "Ta6", "centre's_charge": 2.02, "centre's_neighbours": [{"atoms": "Ta6–O5", "group": "O(Ta), which leaves", "length_ang": 1.925, "bond_order": 0.86, "charge": -0.82, "hydrogen_bonds_accepted": 0}, {"atoms": "Ta6–O7", "group": "O", "length_ang": 1.758, "bond_order": 1.72, "charge": -0.82, "hydrogen_bonds_accepted": 0, "angle_from_the_leaving_atom": 108}, {"atoms": "Ta6–O8", "group": "OH", "length_ang": 1.923, "bond_order": 0.92, "charge": -0.82, "hydrogen_bonds_accepted": 0, "angle_from_the_leaving_atom": 110}, {"atoms": "Ta6–O9", "group": "OH", "length_ang": 1.923, "bond_order": 0.91, "charge": -0.82, "hydrogen_bonds_accepted": 0, "angle_from_the_leaving_atom": 110}], "highest_filled_eV": -11.182, "lowest_empty_eV": 0.544}, "etchant_with_its_waters": {"molecules": "H₃O⁺", "highest_filled_eV": -15.674}}, "mechanism": "hydrolysis, in which the metal's uptake of water isn't counted as a step of its own", "lowest_path_found": [{"point": "the reactants' complex", "molecules": "Ta₂H₇O₈⁺", "free_energy_at_25_C_kJ_per_mol": {"ωB97M-V": -70.0, "PBE0-D3(BJ)": -65.8, "r²SCAN-D4": -68.2, "LC-ωPBE-D3(BJ)": -71.8, "ωB97M-V in C-PCM": -92.2}, "energy_without_thermal_terms_by_ωB97M-V_kJ_per_mol": -108.3, "centre": "Ta6", "centre's_charge": 2.09, "centre's_neighbours": [{"atoms": "Ta6–O5", "group": "O(Ta), which leaves", "length_ang": 1.911, "bond_order": 0.93, "charge": -0.8, "hydrogen_bonds_accepted": 0}, {"atoms": "Ta6–O7", "group": "OH", "length_ang": 1.91, "bond_order": 0.95, "charge": -0.79, "hydrogen_bonds_accepted": 0, "angle_from_the_leaving_atom": 117}, {"atoms": "Ta6–O8", "group": "OH", "length_ang": 1.912, "bond_order": 0.95, "charge": -0.79, "hydrogen_bonds_accepted": 0, "angle_from_the_leaving_atom": 121}, {"atoms": "Ta6–O9", "group": "OH", "length_ang": 1.849, "bond_order": 1.16, "charge": -0.68, "hydrogen_bonds_accepted": 0, "angle_from_the_leaving_atom": 99}, {"atoms": "Ta6–O10", "group": "OH₂", "length_ang": 2.221, "bond_order": 0.34, "charge": -0.7, "hydrogen_bonds_accepted": 0, "angle_from_the_leaving_atom": 82}]}, {"point": "saddle 1", "what": "Between the two ends of its descents, Ta6–O5 breaks.", "unstable_mode_per_cm": "112i", "that_mode_mostly_changes": ["O5–Ta6"], "free_energy_at_25_C_kJ_per_mol": {"ωB97M-V": -10.6, "PBE0-D3(BJ)": -10.0, "r²SCAN-D4": -11.3, "LC-ωPBE-D3(BJ)": -11.0, "ωB97M-V in C-PCM": -3.6}, "energy_without_thermal_terms_by_ωB97M-V_kJ_per_mol": -46.3, "centre": "Ta6", "centre's_charge": 2.13, "centre's_neighbours": [{"atoms": "Ta6–O5", "group": "OH(Ta), which leaves", "length_ang": 3.01, "bond_order": 0.07, "charge": -0.78, "hydrogen_bonds_accepted": 0}, {"atoms": "Ta6–O7", "group": "OH", "length_ang": 1.882, "bond_order": 1.07, "charge": -0.73, "hydrogen_bonds_accepted": 0, "angle_from_the_leaving_atom": 175}, {"atoms": "Ta6–O8", "group": "OH", "length_ang": 1.861, "bond_order": 1.1, "charge": -0.74, "hydrogen_bonds_accepted": 0, "angle_from_the_leaving_atom": 75}, {"atoms": "Ta6–O9", "group": "OH", "length_ang": 1.898, "bond_order": 0.97, "charge": -0.78, "hydrogen_bonds_accepted": 0, "angle_from_the_leaving_atom": 71}, {"atoms": "Ta6–O10", "group": "OH", "length_ang": 1.867, "bond_order": 1.09, "charge": -0.74, "hydrogen_bonds_accepted": 0, "angle_from_the_leaving_atom": 77}]}, {"point": "the products' complex", "molecules": "TaH₃O₄ + TaH₄O₄⁺", "free_energy_at_25_C_kJ_per_mol": {"ωB97M-V": -16.9, "PBE0-D3(BJ)": -24.3, "r²SCAN-D4": -21.0, "LC-ωPBE-D3(BJ)": -19.7, "ωB97M-V in C-PCM": 16.3}, "energy_without_thermal_terms_by_ωB97M-V_kJ_per_mol": -56.8, "centre": "Ta6", "centre's_charge": 2.16, "centre's_neighbours": [{"atoms": "Ta6–O5", "group": "OH(Ta), which leaves", "length_ang": 3.82, "bond_order": 0, "charge": -0.79, "hydrogen_bonds_accepted": 1}, {"atoms": "Ta6–O7", "group": "OH", "length_ang": 1.89, "bond_order": 1.05, "charge": -0.75, "hydrogen_bonds_accepted": 0}, {"atoms": "Ta6–O8", "group": "OH", "length_ang": 1.877, "bond_order": 1.06, "charge": -0.77, "hydrogen_bonds_accepted": 0}, {"atoms": "Ta6–O9", "group": "OH", "length_ang": 1.876, "bond_order": 1.06, "charge": -0.77, "hydrogen_bonds_accepted": 0}, {"atoms": "Ta6–O10", "group": "OH", "length_ang": 1.864, "bond_order": 1.1, "charge": -0.75, "hydrogen_bonds_accepted": 0}]}], "barrier": {"at_25_C_kJ_per_mol": {"ωB97M-V": 59.3, "PBE0-D3(BJ)": 55.8, "r²SCAN-D4": 56.8, "LC-ωPBE-D3(BJ)": 60.8, "ωB97M-V in C-PCM": 108.5}, "range_over_the_methods_kJ_per_mol": 52.7, "that_range_as_percent_of_ωB97M-V's_barrier": 89, "by_ωB97M-V_it_runs": "from the reactants' complex to saddle 1", "its_parts_by_ωB97M-V_kJ_per_mol": {"energy_in_a_vacuum": 104.3, "the_continuum": -42.3, "zero_point_energy": -4.4, "thermal_enthalpy": -2.4, "minus_T_times_entropy": 4.1}, "the_same_rise_by_the_structures'_B3LYP-D4_kJ_per_mol": 48.7}, "rates": [{"celsius": 25, "barrier_by_ωB97M-V_kJ_per_mol": 59.3, "log10_of_the_rate_per_second_with_1_mol_per_L_of_etchant": {"ωB97M-V": 2.4, "PBE0-D3(BJ)": 3.0, "r²SCAN-D4": 2.8, "LC-ωPBE-D3(BJ)": 2.1, "ωB97M-V in C-PCM": -6.2}}, {"celsius": 80, "barrier_by_ωB97M-V_kJ_per_mol": 60.1, "log10_of_the_rate_per_second_with_1_mol_per_L_of_etchant": {"ωB97M-V": 4.0, "PBE0-D3(BJ)": 4.5, "r²SCAN-D4": 4.3, "LC-ωPBE-D3(BJ)": 3.8, "ωB97M-V in C-PCM": -3.3}}, {"celsius": 160, "barrier_by_ωB97M-V_kJ_per_mol": 61.3, "log10_of_the_rate_per_second_with_1_mol_per_L_of_etchant": {"ωB97M-V": 5.6, "PBE0-D3(BJ)": 6.0, "r²SCAN-D4": 5.9, "LC-ωPBE-D3(BJ)": 5.4, "ωB97M-V in C-PCM": -0.4}}], "net_reaction": {"about": "That bond's reaction with the neutral reagent, between separate molecules in the continuum with no explicit water, each at 1 mol/L but for water, which is pure. Against eight measured equilibria, ωB97M-V's net reactions are 28 kJ/mol (109%) too favourable for the four in which HF replaces a borate's OH, and 6 (47%) off on average for the rest.", "smiles": "O + [O]=[Ta]([OH])([OH])[O][Ta](=[O])([OH])[OH] >> [O]=[Ta]([OH])([OH])[OH] + [O]=[Ta]([OH])([OH])[OH]", "free_energy_at_25_C_kJ_per_mol": {"ωB97M-V": 5.1, "PBE0-D3(BJ)": 6.6, "r²SCAN-D4": 5.2, "LC-ωPBE-D3(BJ)": 6.6, "CCSD(T)": 13.6, "ωB97M-V in C-PCM": 5.5}, "energy_without_thermal_terms_by_ωB97M-V_kJ_per_mol": 28.0}, "starts_in_the_search": 10217, "series": ["MO(OH)₂–OMO(OH)₂, in which what changes is the element M", "TaO(OH)₂–OTaO(OH)₂ with each etchant"], "structures_ang": {"the separate cluster": ["O -0.142 1.440 -2.378", "Ta -0.532 1.682 -0.681", "O -2.404 2.093 -0.513", "O 0.510 3.146 0.005", "O -0.118 0.062 0.274", "Ta 0.558 -1.716 0.570", "O 1.246 -2.305 -0.937", "O -0.866 -2.887 1.118", "O 1.922 -1.690 1.924", "H -3.028 2.115 -1.255", "H 1.171 3.635 -0.509", "H -1.169 -3.655 0.610", "H 2.852 -1.922 1.772"], "the reactants' complex": ["O -1.001 1.532 -1.741", "Ta -1.904 1.060 -0.300", "O -2.467 2.614 0.668", "O -3.430 0.016 -0.797", "O -0.606 0.019 0.692", "Ta 1.090 -0.862 0.695", "O 1.370 -2.225 -0.613", "O 2.664 0.007 1.343", "O 0.849 -1.951 2.170", "O 1.422 0.443 -1.070", "H -2.217 3.531 0.470", "H -3.640 -0.303 -1.690", "H 3.060 0.780 0.909", "H 0.674 -2.569 2.891", "H 2.081 0.208 -1.744", "H 1.412 -3.163 -0.362", "H 0.642 0.864 -1.519"], "saddle 1": ["O 2.006 2.824 -1.589", "Ta 0.923 1.519 -1.144", "O 1.103 -0.038 -2.279", "O -0.941 2.039 -1.104", "O 1.248 0.836 0.618", "Ta -0.754 -1.379 1.001", "O -1.909 -2.819 1.368", "O -1.785 0.135 0.672", "O 0.297 -1.233 2.574", "O 0.223 -1.931 -0.491", "H 1.737 -0.146 -3.006", "H -1.293 2.929 -1.265", "H -1.664 0.916 0.072", "H 0.998 -0.576 2.721", "H 1.945 1.087 1.244", "H 0.627 -1.397 -1.224", "H -2.761 -2.765 1.835"], "the products' complex": ["O -2.252 -0.727 2.934", "Ta -1.210 -0.395 1.573", "O 0.591 -0.016 2.180", "O -1.159 -1.919 0.381", "O -1.868 1.134 0.585", "Ta 1.168 0.384 -1.609", "O 2.227 0.741 -3.133", "O 0.401 -1.322 -1.754", "O -0.248 1.612 -1.523", "O 2.081 0.458 0.015", "H 0.880 -0.011 3.107", "H -1.655 -2.744 0.505", "H -0.197 -1.673 -1.037", "H -0.923 1.551 -0.790", "H -2.666 1.641 0.804", "H 1.659 0.305 0.909", "H 3.170 0.979 -3.147"]}, "run_times": ["search by a learned potential (OrbMol-v2) plus a model of solvation, 4 runs (13 to 17 atoms): 181 to 1,013 s each on 16 vCPUs (AMD EPYC).", "convergence of saddles, with the descents to their ends, by B3LYP-D4 in C-PCM water, in PySCF (17 atoms): 954 s on 8 vCPUs (AMD EPYC).", "relaxation of the lowest candidates by B3LYP-D4 in C-PCM water, in PySCF, 3 runs (13 to 17 atoms): 449 to 632 s each on 8 vCPUs (AMD EPYC, Intel Xeon).", "vibrations by B3LYP-D4 in C-PCM water, in PySCF, 4 runs (13 to 17 atoms): 232 to 475 s each on 16 vCPUs (AMD EPYC, Intel Xeon).", "def2-TZVPD single points in PySCF, in four functionals in SMD water, and in ωB97M-V also in C-PCM and a vacuum, 7 runs (3 to 17 atoms): 18 to 957 s each on 4 vCPUs (AMD EPYC, Intel Xeon).", "search by a learned potential (OrbMol-v2) plus a model of solvation, 3 runs (3 to 8 atoms): 10 to 170 s each on 4 vCPUs (AMD EPYC).", "relaxation of the lowest candidates by B3LYP-D4 in C-PCM water, in PySCF, 3 runs (3 to 8 atoms): 15 to 63 s each on 4 vCPUs (AMD EPYC).", "vibrations by B3LYP-D4 in C-PCM water, in PySCF, 3 runs (3 to 8 atoms): 7 to 147 s each on 4 vCPUs (AMD EPYC, Intel Xeon)."]}